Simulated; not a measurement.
{"material": "amorphous N₅₃Si₄₇ at 2.884 g/cm³", "family": "covalent amorphous films", "design": {"base": "Si", "second": "N", "second_percent": 53, "third": null, "third_percent": 0, "fourth": null, "fourth_percent": 0, "packing": 97}, "nominal_atomic_percent": {"N": 53.0, "Si": 47.0}, "method": "One cell of this glass, which learned potentials quenched from the melt and DFT then relaxed. One cell's values scatter about the glass's. Springs hindered gas molecules from forming while it was hot, and where there is Si they also hinder any O from bonding to C or H. The density is an input. So fast a quench leaves far more dangling bonds than a real film has, and the composition may really crystallise or unmix. VASP then calculated the cells in r²SCAN+rVV10 at one k-point, without spin. A cell counts as relaxed if no force is over 0.15 eV/Å. A learned potential proposes how the ions follow a strain or a field, and directions in which it slides are pinned. That can leave one cell's modulus a fifth too high. The moduli are Voigt's averages, an upper bound. Neighbours are counted within 0.4 Å of the sum of their covalent radii but not across four-membered rings, and their means are over the atoms other than hydrogen. The mean bond length averages each kind of bond's median, and leaves out bonds to hydrogen. The formation energy is from the elements' crystals and molecules, whose runs had their own cutoff and k-meshes, with no correction. The electrons' responses are plain r²SCAN's. The spectrum is of independent electrons on a finer mesh, with the empty bands raised by HSE06's shift. The index is at 633 nm, from ε∞ in a finite field, with that spectrum's dispersion. A defect's absorption can pull a cell's index below √ε∞.", "check_against_measurements": {"summary": "Against measurements on deposited films, at their measured densities, this method's mean error, and its root-mean-square error in a change, were: Young's modulus 15% high and 31% (9 cases, and 4 with no value); index 31% high and 76% (10 cases, and 7 with no value); dielectric constant κ 4% low and 23% (13 cases, and 1 with no value). Over amorphous materials of all sorts, they were 1% high and 2% for 50 bond lengths, and 1% high and 13% for 53 coordination numbers. The index did no better than predicting no change. No formation energy or thermal conductivity was compared.", "properties": {"Young's modulus": {"bar": "missed, with an error in a change of 31%, against a bar of 22% and 143% for predicting no change", "least_change_taken_as_resolved": "37%"}, "dielectric constant κ": {"bar": "missed, with an error in a change of 23%, against a bar of 15% and 40% for predicting no change", "least_change_taken_as_resolved": "27%"}, "mean bond length": {"bar": "missed, with an error in a change of 2.7% among films, against a bar of 2% and 22% for predicting no change", "least_change_taken_as_resolved": "4%"}, "mean coordination number": {"bar": "missed, with an error in a change of 13% (15% among films), against a bar of 10% and 69% for predicting no change", "least_change_taken_as_resolved": "17%"}}, "failed": {"refractive index": "an error in a change of 76%, against a bar of 3.5% and 18% for predicting no change"}}, "atoms_in_the_cell": {"N": 54, "Si": 48}, "density_g_per_cm3": 2.884, "youngs_modulus_gpa": 247.038, "mean_coordination": 3.51, "mean_bond_length_angstrom": 1.801, "formation_energy_ev_per_atom": -0.943, "pressure_gpa": -4.557, "bulk_modulus_gpa": 148.733, "shear_modulus_gpa": 100.983, "failures": [], "structure_from_the_learned_potential": {"cubic_cell_side_angstrom": 10.661, "positions_angstrom": {"N": [[5.736, 8.346, 8.93], [10.179, 5.046, 8.824], [9.367, 5.803, 1.815], [9.267, 8.216, 3.134], [5.395, 8.745, 0.716], [5.979, 8.878, 3.817], [3.166, 1.77, 9.912], [7.796, 0.846, 2.317], [3.229, 4.515, 10.584], [7.669, 6.411, 8.215], [3.504, 8.555, 2.781], [7.792, 7.594, 5.424], [2.499, 0.117, 1.401], [0.878, 7.565, 8.096], [5.647, 4.013, 3.82], [5.37, 0.522, 8.952], [5.313, 1.434, 0.972], [0.963, 9.706, 3.571], [7.794, 1.201, 10.187], [10.321, 2.988, 6.733], [10.488, 8.346, 5.643], [5.525, 3.288, 9.51], [3.417, 5.441, 2.698], [3.226, 2.643, 2.135], [9.495, 9.755, 9.235], [1.379, 5.475, 6.607], [1.16, 7.046, 2.313], [1.049, 4.224, 1.593], [3.216, 3.127, 4.885], [5.492, 2.822, 6.413], [2.434, 9.21, 6.291], [5.365, 10.015, 6.339], [7.953, 2.441, 5.064], [9.217, 3.014, 1.727], [3.304, 1.062, 7.081], [7.829, 4.525, 10.455], [7.805, 3.754, 7.718], [3.171, 0.394, 4.247], [8.103, 10.199, 4.918], [0.056, 9.171, 0.944], [3.643, 6.347, 8.388], [8.106, 7.975, 0.518], [0.447, 0.49, 5.689], [3.246, 9.518, 9.037], [3.169, 7.327, 0.305], [5.937, 1.071, 4.099], [4.017, 5.5, 5.694], [10.542, 1.236, 0.999], [8.854, 1.09, 7.426], [5.804, 6.251, 10.123], [6.878, 6.547, 2.813], [9.64, 5.805, 6.324], [0.959, 2.091, 3.378], [3.234, 3.708, 7.776]], "Si": [[10.583, 1.296, 7.15], [8.944, 8.639, 4.808], [3.013, 5.362, 7.116], [8.413, 4.428, 1.416], [2.765, 6.066, 9.849], [3.694, 3.356, 9.411], [0.222, 2.722, 1.896], [8.403, 1.007, 3.999], [6.537, 7.79, 10.487], [6.433, 7.309, 4.338], [0.29, 6.928, 6.572], [3.756, 2.654, 6.508], [6.097, 4.687, 0.07], [1.87, 8.975, 8.014], [3.641, 10.449, 5.943], [6.044, 0.685, 2.359], [8.773, 1.468, 1.008], [6.1, 1.602, 10.09], [5.139, 9.206, 2.361], [3.673, 0.55, 8.746], [0.031, 0.874, 4.067], [5.735, 6.535, 8.327], [2.892, 7.105, 2.063], [5.609, 6.1, 6.069], [6.242, 2.645, 4.835], [9.644, 8.441, 10.381], [4.202, 8.491, 10.108], [2.662, 2.043, 3.709], [4.009, 4.605, 4.226], [6.109, 9.901, 8.028], [3.56, 1.437, 0.938], [0.92, 10.627, 0.501], [7.978, 6.229, 6.494], [8.588, 2.623, 6.692], [6.072, 3.925, 7.679], [0.364, 6.448, 9.545], [2.791, 4.217, 1.588], [8.241, 0.16, 8.713], [8.431, 4.973, 8.898], [0.99, 9.552, 5.411], [0.341, 5.803, 1.365], [8.345, 7.172, 2.102], [0.445, 10.504, 8.899], [6.451, 4.817, 2.462], [2.613, 9.999, 2.972], [10.629, 4.607, 7.137], [0.174, 8.491, 2.505], [6.352, 10.175, 4.911]]}}, "structure_relaxed_by_dft": {"cubic_cell_side_angstrom": 10.661, "positions_angstrom": {"N": [[5.743, 8.367, 8.942], [10.19, 5.015, 8.853], [9.347, 5.778, 1.919], [9.244, 8.237, 3.112], [5.391, 8.74, 0.724], [5.999, 8.875, 3.806], [3.173, 1.778, 9.902], [7.797, 0.839, 2.307], [3.212, 4.528, 10.588], [7.658, 6.375, 8.246], [3.49, 8.562, 2.783], [7.787, 7.572, 5.4], [2.48, 0.116, 1.383], [0.88, 7.621, 8.05], [5.627, 4.006, 3.807], [5.383, 0.555, 8.935], [5.313, 1.408, 0.966], [0.941, 9.728, 3.561], [7.797, 1.212, 10.174], [10.333, 2.99, 6.74], [10.483, 8.342, 5.61], [5.517, 3.313, 9.542], [3.421, 5.442, 2.702], [3.232, 2.634, 2.13], [9.529, 9.766, 9.214], [1.373, 5.488, 6.631], [1.146, 7.032, 2.366], [1.053, 4.209, 1.659], [3.216, 3.137, 4.886], [5.504, 2.847, 6.403], [2.453, 9.234, 6.263], [5.389, 10.01, 6.347], [7.964, 2.444, 5.06], [9.22, 3.003, 1.729], [3.331, 1.079, 7.067], [7.821, 4.52, 10.494], [7.822, 3.725, 7.756], [3.184, 0.407, 4.229], [8.11, 10.193, 4.918], [0.068, 9.132, 0.919], [3.678, 6.368, 8.394], [8.126, 7.939, 0.492], [0.44, 0.484, 5.687], [3.266, 9.525, 9.02], [3.15, 7.323, 0.309], [5.96, 1.066, 4.098], [4.008, 5.517, 5.705], [10.542, 1.22, 1.011], [8.86, 1.09, 7.423], [5.787, 6.256, 10.122], [6.829, 6.54, 2.77], [9.632, 5.814, 6.352], [0.962, 2.063, 3.379], [3.246, 3.728, 7.781]], "Si": [[10.59, 1.303, 7.152], [8.938, 8.626, 4.789], [3.01, 5.386, 7.128], [8.402, 4.423, 1.468], [2.705, 6.082, 9.817], [3.694, 3.379, 9.418], [0.23, 2.717, 1.911], [8.386, 1.006, 4.001], [6.542, 7.781, 10.494], [6.423, 7.282, 4.319], [0.287, 6.943, 6.585], [3.768, 2.683, 6.508], [6.08, 4.686, 0.05], [1.89, 8.977, 7.982], [3.658, 10.463, 5.927], [6.05, 0.67, 2.355], [8.782, 1.464, 0.999], [6.099, 1.631, 10.082], [5.126, 9.191, 2.367], [3.684, 0.563, 8.735], [0.036, 0.843, 4.056], [5.701, 6.531, 8.333], [2.862, 7.106, 2.069], [5.599, 6.131, 6.077], [6.247, 2.661, 4.827], [9.678, 8.372, 10.309], [4.192, 8.467, 10.11], [2.664, 2.055, 3.709], [3.996, 4.625, 4.236], [6.121, 9.909, 8.044], [3.552, 1.434, 0.926], [0.897, 10.603, 0.5], [7.973, 6.26, 6.531], [8.594, 2.631, 6.7], [6.114, 4.02, 7.599], [0.38, 6.4, 9.657], [2.786, 4.213, 1.591], [8.26, 0.157, 8.721], [8.447, 4.954, 8.932], [0.992, 9.543, 5.406], [0.311, 5.788, 1.345], [8.332, 7.161, 2.091], [0.474, 10.523, 8.886], [6.398, 4.816, 2.452], [2.605, 10.01, 2.963], [10.63, 4.619, 7.165], [0.17, 8.469, 2.497], [6.366, 10.159, 4.912]]}}, "run_times": ["melt and quenches on learned NEPs in LAMMPS, and an anneal on PET-MAD-S 1.6, 6 runs (98 to 102 atoms): 5,926 to 8,584 s each on 4 vCPUs (AMD EPYC).", "r²SCAN+rVV10 relaxation in VASP, 6 runs (98 to 102 atoms): 731 to 1,540 s each on 16 vCPUs (AMD EPYC).", "r²SCAN response to a field in VASP, 4 runs (98 to 102 atoms): 710 to 2,116 s each on 16 vCPUs (AMD EPYC, Intel Xeon).", "r²SCAN+rVV10 force constants in VASP, 3 runs (98 to 102 atoms): 328 to 796 s each on 16 vCPUs (AMD EPYC, Intel Xeon).", "r²SCAN+rVV10 elastic constants in VASP, 6 runs (98 to 102 atoms): 687 to 1,414 s each on 16 vCPUs (AMD EPYC).", "HSE06 levels in VASP, 4 runs (98 to 102 atoms): 87 to 179 s each on 16 vCPUs (AMD EPYC, Intel Xeon).", "r²SCAN optical spectrum in VASP, 4 runs (98 to 102 atoms): 377 to 686 s each on 16 vCPUs (AMD EPYC, Intel Xeon).", "r²SCAN+rVV10 force constants in VASP, with no result: 389 s on 16 vCPUs (AMD EPYC)."]}